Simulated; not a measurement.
{"formula": "SrCaCrF7", "space_group": "Pnma", "property": "dielectric response", "method": {"name": "r²SCAN+U (U = 1 eV on Cr) finite displacements for the vibrations and the Born charges, by forces and Berry phases, and HSE06 perturbation theory for the electronic permittivity, at 0 K, in its magnetic order", "program": "dft", "known_error": "In our tests of this method on magnetic insulators in which HSE06 gave a value, most of them with a U, the electronic permittivity was typically 5% from the measured one (12 crystals, whose mean errors reached 10%), and the static one typically 7% (15, many measured at room temperature, whose mean errors reached 21%)."}, "notes": ["Perturbation theory here doesn't take r²SCAN with spin, so the electronic permittivity is HSE06's, on the same structure.", "The indices and the reflectance, at normal incidence, hold well below the gap and above the vibrations, and the polarisability is by Clausius and Mossotti's relation. A single permittivity is a mean over directions, and the single index and the reflectance follow from the mean electronic permittivity. The principal indices are listed lowest first, and the birefringence is their spread.", "Tensors have x along a and y in the plane of a and b, and a Born tensor is that of the atom at its site's listed position, with a row for each direction of the field. An element's sites are numbered in the structure's order.", "The listed frequencies are harmonic, at Γ and transverse, with each degenerate set given once. Stability away from Γ wasn't calculated.", "The remaining notes are on the crystal's structure and ground state.", "In our tests on five chlorides and bromides, the gap in r²SCAN with a U was up to 1.5 eV too narrow. We have tested no fluoride, whose gap may be several eV too narrow.", "r²SCAN+U can choose the wrong magnetic order, or give one to a crystal that really has none."], "caution": "The crystal's structure or ground state is in some doubt; see the notes after the results.", "values": {"static_permittivity": 6.55, "electronic_permittivity": 2.17, "ionic_permittivity": 4.39, "refractive_index": 1.47, "principal_refractive_indices": [1.459, 1.467, 1.49], "birefringence": 0.031, "reflectance_below_the_gap": 0.036, "electronic_polarisability_Å3_per_formula_unit": 9.53, "static_permittivity_tensor": [[6.12, 0, 0], [0, 6.07, 0], [0, 0, 7.47]], "electronic_permittivity_tensor": [[2.15, 0, 0], [0, 2.13, 0], [0, 0, 2.22]], "born_charges_e": [{"site": "Sr", "mean": 2.49, "tensor": [[2.47, 0, -0.22], [0, 2.46, 0], [-0.13, 0, 2.56]]}, {"site": "Ca", "mean": 2.43, "tensor": [[2.33, 0, 0.07], [0, 2.37, 0], [0.06, 0, 2.59]]}, {"site": "Cr", "mean": 3.02, "tensor": [[3.03, 0, -0.07], [0, 2.84, 0], [0.02, 0, 3.2]]}, {"site": "F1", "mean": -1.19, "tensor": [[-1.45, 0, -0.11], [0, -0.79, 0], [-0.11, 0, -1.32]]}, {"site": "F2", "mean": -1.1, "tensor": [[-1.78, 0, 0.27], [0, -0.57, 0], [0.3, 0, -0.94]]}, {"site": "F3", "mean": -1.15, "tensor": [[-1.68, 0, -0.35], [0, -0.63, 0], [-0.34, 0, -1.13]]}, {"site": "F4", "mean": -1.13, "tensor": [[-0.71, -0.2, -0.11], [-0.18, -1.42, -0.4], [-0.09, -0.38, -1.24]]}, {"site": "F5", "mean": -1.13, "tensor": [[-0.74, -0.16, 0.27], [-0.2, -1.42, 0.37], [0.32, 0.36, -1.23]]}], "infrared_active_frequencies_cm-1": [67, 91, 102, 102, 109, 131, 138, 141, 148, 157, 176, 181, 191, 205, 213, 226, 228, 233, 240, 245, 256, 265, 270, 278, 280, 292, 297, 312, 318, 329, 334, 338, 349, 358, 372, 460, 483, 491, 499, 519, 529, 545, 563, 573, 606], "permittivity_that_each_adds": [0.13, 0.57, 0.24, 0.04, 0.0, 0.06, 0.06, 0.04, 0.18, 0.49, 0.11, 0.2, 0.18, 0.09, 0.01, 0.09, 0.07, 0.07, 0.07, 0.01, 0.0, 0.06, 0.28, 0.08, 0.17, 0.01, 0.0, 0.0, 0.05, 0.0, 0.26, 0.0, 0.09, 0.0, 0.02, 0.0, 0.0, 0.27, 0.05, 0.09, 0.14, 0.04, 0.05, 0.0, 0.01], "other_optical_frequencies_cm-1": [52, 58, 60, 68, 69, 72, 75, 85, 91, 95, 105, 107, 113, 114, 123, 133, 141, 147, 148, 150, 159, 176, 185, 188, 188, 194, 195, 196, 203, 204, 210, 214, 221, 232, 236, 239, 241, 242, 251, 253, 259, 262, 264, 271, 273, 285, 300, 300, 302, 315, 320, 326, 333, 339, 340, 352, 382, 392, 430, 431, 457, 464, 464, 500, 509, 519, 537, 545, 545, 558, 576, 588], "highest_polar_longitudinal_frequency_cm-1": 636}, "structure": {"cell": {"a": 7.936, "b": 7.298, "c": 9.847}, "sites": [["Sr", "4c", 0.1967, 0.25, 0.1087], ["Ca", "4c", 0.3791, 0.25, 0.7562], ["Cr", "4c", 0.1833, 0.25, 0.4445], ["F", "4c", 0.1237, 0.25, 0.8606], ["F", "4c", 0.3927, 0.25, 0.3554], ["F", "4c", 0.4625, 0.25, 0.9769], ["F", "8d", 0.1152, 0.065, 0.3172], ["F", "8d", 0.2396, 0.5769, 0.0775]], "relaxed_in": "r²SCAN+U (U = 1 eV on Cr)", "starting_structure": "a calculated one from the Materials Project"}, "ground_state": {"method": "r²SCAN+U", "program": "dft", "energy_above_hull_meV_per_atom": 1, "magnetic_order": "ferromagnetic", "kind_of_order_is_decided_in_this_method": false}, "notes_on_the_results": {"notes": ["Of the 4.39 that the ions add to the mean permittivity, 0.57 comes from the vibration at 91 cm⁻¹ (kinetic energy 85% F and 11% Sr) and 0.49 from that at 157 cm⁻¹ (62% F and 32% Sr). The lowest vibration that adds 0.1 or more is at 67 cm⁻¹ (57% Sr, 28% F and 15% Cr), and adds 0.13. The polar vibrations' mean frequency, weighted by what each adds and taken over inverse squares, is 148 cm⁻¹.", "The lowest optical vibration's kinetic energy is 53% F, 22% Sr and 15% Cr, and the highest one's 59% F and 40% Cr.", "The structure's symmetry forbids piezoelectricity.", "For comparison, the crystal was relaxed again and calculated wholly in PBEsol, with a U of 2.8 eV on Cr. Its volume there is 0.6% smaller. Its gap on the k-mesh is then 3.68 eV. That gives a mean electronic permittivity of 2.38 and a static one of 7.25, with the lowest vibration at 52 cm⁻¹. That relaxation, and any run in PBEsol with phonons or Berry phases, count in this record's times, but not in its values.", "The remaining notes are on the crystal's structure and ground state.", "The magnetic order is undecided, since the lowest states are too close to rank with confidence."]}, "run_times": {"this_property": ["r²SCAN+U finite-difference Γ-point phonons with their ground state (40 atoms, 24 k-points, spin-polarised): 13 min on 16 vCPUs (Intel Xeon).", "r²SCAN+U single point with Berry-phase polarisation, 37 runs (40 atoms, 36 k-points, spin-polarised): 15 to 93 s each on 16 vCPUs, summing to 26 min.", "HSE06 single point (40 atoms, 4 k-points, spin-polarised): 25 s on 16 vCPUs (AMD EPYC).", "HSE06 DFPT permittivity and Born charges with their ground state (40 atoms, 4 k-points, further k-points of its own for the field's response, spin-polarised): 3.5 min on 32 vCPUs (AMD EPYC).", "PBEsol+U single point (40 atoms, 24 k-points, spin-polarised): 48 s on 4 vCPUs (AMD EPYC).", "PBEsol+U single point (40 atoms, 72 k-points, spin-polarised): 26 s on 16 vCPUs (AMD EPYC).", "PBEsol+U relaxation (40 atoms, 24 k-points, spin-polarised, 5 steps): 21 s on 16 vCPUs (AMD EPYC).", "PBEsol+U single point with band energies, 2 runs (40 atoms, 72 k-points, spin-polarised): 46 s (bands at 32 k-points) and 58 s (bands at 45 k-points) on 16 vCPUs (AMD EPYC).", "PBEsol+U DFPT Γ-point phonons, permittivity and Born charges with their ground state (40 atoms, 24 k-points, further k-points of its own for the field's response, spin-polarised): 4.7 min on 16 vCPUs (AMD EPYC).", "Together these used 14 vCPU-hours."]}}